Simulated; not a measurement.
{"formula": "Y2SiO5", "space_group": "P2_1/c", "property": "point defect", "of": {"defect": "C on O's site", "site": ["O", "4e", 0.292, 0.0713, 0.3404]}, "method": {"name": "HSE06 supercell at one k-point, with the atoms held where r²SCAN left them after a search in PBEsol, and corrected for its size", "program": "VASP 6.6.1, with our DFT code for the band gap and the permittivities, and pydefect 0.10.1 for the correction", "known_error": "Only two deep acceptors' levels were checked, which were 0.06 and 0.13 eV deeper than measured."}, "notes": ["The remaining notes are on the crystal's structure and ground state.", "The gap in r²SCAN is typically 20 to 30% too narrow, by our tests."], "caution": "Some of these results are doubtful; see the notes after them.", "structure": {"cell": {"a": 9.051, "b": 6.872, "c": 6.689, "beta": 106.13}, "sites": [["Y", "4e", 0.0268, 0.1253, 0.2325], ["Y", "4e", 0.3763, 0.1394, 0.0621], ["Si", "4e", 0.2995, 0.5884, 0.0277], ["O", "4e", 0.1153, 0.6352, 0.9922], ["O", "4e", 0.1139, 0.119, 0.94], ["O", "4e", 0.292, 0.0713, 0.3404], ["O", "4e", 0.3747, 0.0487, 0.728], ["O", "4e", 0.3961, 0.7188, 0.5216]], "relaxed_in": "r²SCAN", "starting_structure": "a calculated one from the Open Quantum Materials Database"}, "values": {"host_band_gap_eV": 6.52, "stable_charges": null, "transition_levels": [{"charges": "+4/+3", "above_valence_band_eV": 2.43, "below_conduction_band_eV": 4.09}, {"charges": "+3/+1", "above_valence_band_eV": null, "below_conduction_band_eV": null}, {"charges": "+1/-1", "above_valence_band_eV": null, "below_conduction_band_eV": null}, {"charges": "-1/-2", "above_valence_band_eV": 3.99, "below_conduction_band_eV": 2.53}]}, "ground_state": {"method": "r²SCAN", "program": "our DFT code", "energy_above_hull_meV_per_atom": 12, "magnetic_order": "none"}, "notes_on_the_results": {"notes": ["Charges from +4 to −2 were calculated, in a supercell of 64 atoms whose images lie 9.6 Å apart. There, at one mean-value k-point, away from Γ, VASP relaxed 21 defect structures with PBEsol, and then, with r²SCAN, the best at each charge that the defect held. A relaxation stops, often at its first step in the second functional, once it is predicted to gain under 4 meV more in the first or 8 meV in the second, and that gain is counted. One that runs out of steps may have up to 50 meV left. The size correction (after Kumagai and Oba) uses a static permittivity of 12.0 to 13.8 by axis. Of three sites it is on the one that is lowest at a charge of −2, by 0.28 and 0.60 eV in PBEsol. Its other charges were started only there, and on another site its levels may differ. Of the five sites that O has, only three were calculated.", "VASP then ran HSE06 on eight of the defect's structures and on the perfect cell, with the atoms held. Those are the states that were stable in r²SCAN or might become so, and the hybrid hasn't tested any other charge. The valence-band top is the perfect cell's highest level, moved by r²SCAN's step from its k-point to the true top, and the gap of 6.5 eV is HSE06's by our DFT code.", "The study in r²SCAN has these doubts. The closed shell at a charge of +2 came out unstable beside a stable open one, from whose structure it wasn't started. So a lower form or spin of it may have been missed, and its energy and levels aren't settled. The closed shell at a charge of 0 came out unstable beside a stable open one, from whose structure it wasn't started. So a lower form or spin of it may have been missed, and its energy and levels aren't settled. That charge may be the lowest in mid-gap, so the energy there isn't settled. The hybrid ran only on its structures, so a level beside a charge of +2 and 0 isn't settled here either.", "As the Fermi level rises through the gap, the defect's charge seems to go from +4 to +3, then +1, then −1, then −2. (+4/+3) lies 2.43 eV above the valence-band top and 4.09 eV below the conduction-band bottom. (+3/+1) isn't settled, and came out 3.02 eV above the valence-band top and 3.50 eV below the conduction-band bottom. It takes more than one electron at once (negative U), and there the charge +2 lies 0.71 eV higher. (+1/−1) isn't settled, and came out 3.06 eV above the valence-band top and 3.46 eV below the conduction-band bottom. It takes more than one electron at once (negative U), and there the charge 0 lies 0.15 eV higher. (−1/−2) lies 3.99 eV above the valence-band top and 2.53 eV below the conduction-band bottom.", "Counting from the valence-band top, the study from r²SCAN's energies, in the same gap, has (+4/+3) at 2.38 eV; (+3/+1) at 2.95 eV; (+1/−1) at 3.01 eV; (−1/−2) at 4.05 eV. Not all of that study's levels are settled.", "At a charge of −2, it has 1 Si at 1.73 Å and 3 Y at 2.21 to 2.31 Å, where O had 1 Si at 1.65 Å and 3 Y at 2.25 to 2.47 Å. At a charge of −1, with one unpaired electron and 54% of the atoms' spin on one C, it has 1 Si at 1.76 Å and 3 Y at 2.26 to 2.40 Å, where O had 1 Si at 1.65 Å and 3 Y at 2.25 to 2.47 Å. At a charge of +1, with one unpaired electron and 55% of the atoms' spin on one C, it has 1 O at 1.52 Å, 1 Si at 1.78 Å and 1 Y at 2.44 Å, where O had 1 Si at 1.65 Å and 3 Y at 2.25 to 2.47 Å (of which 2 Y are now 2.45 to 2.56 Å away), and lies 0.4 Å off the site. At a charge of +3, with one unpaired electron and 44% of the atoms' spin on one C, it has 2 O at 1.37 to 1.41 Å and 2 Y at 2.50 to 2.63 Å, where O had 1 Si at 1.65 Å and 3 Y at 2.25 to 2.47 Å (of which 1 Y is now 2.65 Å away and 1 Si is now 1.96 Å away), and lies 1.0 Å off the site, and 2 O atoms have moved 0.9 to 1.1 Å off their sites. At a charge of +4, it has 2 O at 1.29 to 1.32 Å, where O had 1 Si at 1.65 Å and 3 Y at 2.25 to 2.47 Å (of which 3 Y are now 2.64 to 2.80 Å away and 1 Si is now 2.03 Å away), and lies 1.0 Å off the site, and one O atom has moved 1.2 Å towards the defect's site.", "At a charge of +4, HSE06 leaves a force of 0.9 eV/Å, net of any in the perfect cell, on an atom, so that state might gain up to some tenths of an eV by relaxing.", "No charge more positive than +4 was calculated, though it may reach one, so a level may be missing. Only the nearest neighbours are listed, so longer bonds may be left out.", "HSE06 often makes so wide a gap too narrow, by a few tenths of an eV or, in the widest, by over 2 eV, so levels may lie further from one edge or both than is given, and one just inside the true gap may be missed.", "The remaining notes are on the crystal's structure and ground state.", "The crystal lies 12 meV per atom above another structure of this formula, a measured one (COD 1542007) in space group C2/c."]}, "run_times": {"this_property": ["Our DFT code, r²SCAN single point (32 atoms, 24 k-points): 12 s on 4 vCPUs (AMD EPYC).", "Our DFT code, HSE06 single point with band energies (32 atoms, 18 k-points, bands at 2 k-points): 91 s on 16 vCPUs (AMD EPYC).", "Our DFT code, r²SCAN single point with band energies (32 atoms, 54 k-points, bands at 4 k-points): 13 s on 16 vCPUs (AMD EPYC).", "Our DFT code, r²SCAN DFPT Γ-point phonons, permittivity and Born charges with their ground state (32 atoms, 24 k-points, further k-points of its own for the field's response): 72 s on 16 vCPUs (AMD EPYC).", "pydefect, finite-size charge corrections, 37 runs: 2 to 4 s each on 4 vCPUs (AMD EPYC), summing to 99 s.", "Its runs, timed or not, include those on the perfect crystal, and the semilocal search for the defect's structures."]}}